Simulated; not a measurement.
{"formula": "Cs3NaIn2Br6", "space_group": "C2/m", "property": "band gap", "method": {"name": "HSE06, without phonons or spin–orbit coupling, but for the values that name the coupling", "program": "dft", "known_error": "In our tests on 31 oxides and halides of Zn, Cd, Ga, In, Ge, Sn or Sb, HSE06's gap was nearly always narrower than the measured one, by 0.55 eV on average."}, "notes": ["HSE06's band edges were sought on its k-mesh, at points where the ground state's bands lie at or near their edges, and where its own levels pointed to a narrower gap. So a place that symmetry doesn't fix is usually taken from those bands, and is only rough.", "Coordinates of k are in the reciprocal axes of the conventional cell."], "values": {"band_gap_eV": 3.42, "gap_type": "indirect, but nearly direct", "valence_top_at": "near k = (0.07, 0, −0.28)", "conduction_bottom_at": "zone-boundary point k = (0, 0, 0.5)", "least_direct_gap_eV": 3.43, "least_direct_gap_at": "zone-boundary point k = (0, 0, 0.5)", "band_gap_with_spin_orbit_eV": 3.39}, "structure": {"cell": {"a": 8.365, "b": 14.321, "c": 8.236, "beta": 109.46}, "sites": [["Cs", "2a", 0, 0, 0], ["Cs", "4g", 0, 0.3231, 0], ["Na", "2d", 0, 0.5, 0.5], ["In", "4h", 0, 0.1637, 0.5], ["Br", "4i", 0.2618, 0, 0.7229], ["Br", "8j", 0.2244, 0.3438, 0.7079]], "relaxed_in": "r²SCAN+rVV10", "starting_structure": "a calculated one from the Alexandria database"}, "ground_state": {"method": "r²SCAN+rVV10", "program": "dft", "energy_above_hull_meV_per_atom": 85, "band_gap_eV": 2.87, "magnetic_order": "none"}, "notes_on_the_results": {"notes": ["At their nearest, the two edges' k-points lie 0.20 Å⁻¹ apart.", "The gap with spin–orbit coupling is HSE06's, less the 0.03 eV that the coupling takes from the gap in r²SCAN on this structure."]}, "run_times": {"this_property": ["HSE06 single point with band energies (12 atoms, 3×3×3 k-mesh, bands at 6 k-points): 22 s on 16 vCPUs (AMD EPYC).", "r²SCAN single point, 2 runs (12 atoms): 18 s (3×3×3 k-mesh) and 39 s (100 k-points) on 4 vCPUs (Intel Xeon).", "r²SCAN single point with band energies (12 atoms, 3×3×3 k-mesh, bands at 75 k-points): 11 s on 16 vCPUs (AMD EPYC).", "r²SCAN single point with band energies, 2 runs (12 atoms, 3×3×3 k-mesh): 9 s (bands at 10 k-points) and 17 s (bands at 17 k-points) on 4 vCPUs.", "r²SCAN+SOC single point with band energies (12 atoms, 3×3×3 k-mesh, with a search for the band edges over many further k-points): 20 s on 16 vCPUs (Intel Xeon).", "Together these used 20 vCPU-minutes.", "Of these, the runs added for a study of the band edges with spin–orbit coupling (methods run: r²SCAN, r²SCAN+SOC) used 14 vCPU-minutes.", "A calculation may also rest on runs that weren't added for it."]}}